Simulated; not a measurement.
{"formula": "Mg2SiO4", "space_group": "P-3m1", "property": "Bader charges", "method": {"name": "r²SCAN, with Bader's analysis of the density", "program": "our DFT code", "known_error": "In our tests on over 100 crystals, our DFT code's and VASP's mean charges of an element differed by 0.01 e in the median, and by about 0.3 e at most, in perchlorates, where our DFT code's match a calculation with all the electrons."}, "notes": ["A Bader charge is not an oxidation state: in a salt it's usually smaller, and in an alloy it also counts how the atoms share the space.", "Our own script averages the atoms' charges, and gives any maximum of the density on a bond between two like atoms of a non-metal or metalloid to those atoms.", "The remaining notes are on the crystal's structure and ground state.", "A real form can lie above another if it is made at high pressure or temperature. DFT can also misrank two forms, as r²SCAN puts rutile above anatase, and hcp Co above bcc.", "The gap in r²SCAN is typically 20 to 30% too narrow, by our tests."], "values": {"mean_charges_e": {"Mg": 1.76, "Si": 3.29, "O": -1.71}, "mean_basin_volumes_Å3": {"Mg": 4.7, "Si": 2.8, "O": 15.2}}, "structure": {"cell": {"a": 5.939, "c": 4.777}, "sites": [["Mg", "1a", 0, 0, 0], ["Mg", "3f", 0.5, 0, 0.5], ["Si", "2d", "1/3", "2/3", 0.073], ["O", "2d", "1/3", "2/3", 0.735], ["O", "6i", 0.1884, 0.8116, 0.2233]], "relaxed_in": "r²SCAN", "starting_structure": "a calculated one from the Materials Project"}, "ground_state": {"method": "r²SCAN", "program": "our DFT code", "energy_above_hull_meV_per_atom": 66, "magnetic_order": "none"}, "notes_on_the_results": {"notes": ["The remaining notes are on the crystal's structure and ground state.", "The crystal lies 66 meV per atom above another structure of this formula, a measured one (COD 9014297) in space group Pnma."]}, "run_times": {"this_property": ["Our DFT code, r²SCAN single point with Bader charges (14 atoms, 384 k-points): 23 s on 4 vCPUs (AMD EPYC)."]}}